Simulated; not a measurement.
{"step": "Rh(EtCp)(cod)* → Rh(cyclo[CH2CH2CHCHCH2CHCHCH])(EtCp)* + H*", "covered_by": "H*, 20 in the cell, or 11.2 a nm²", "abbreviations": {"EtCp": "ethylcyclopentadienyl, C7H9", "cod": "1,5-cyclooctadiene, C8H12"}, "face": "Rh(211)", "about": "Part of a network of reactions for the thermal atomic layer deposition of Rh on itself. The slab was cut from the crystal at rev-vdW-DF2's lattice (a = 3.811 Å), and is 8.4 Å thick, with its lowest 50% of atoms held. It has (111) terraces three atoms wide, between (100) steps. In rev-vdW-DF2's tests of this slab with Cl, CO and an adatom, a finer k-mesh than the energies' moved an energy of adsorption by up to 0.02 eV (1.3%), a wider cell (where the site was the same) by 0.006 eV (0.4%), and more held layers by 0.03 eV (1.7%), where the percentages are of those energies' mean size. The clean slab has no moment in rev-vdW-DF2, but r²SCAN+rVV10 has a magnetic state that is 2 meV an atom lower, which isn't used.", "method": "Plane-wave PAW DFT in our DFT code. rev-vdW-DF2 made the structures and vibrations, from starts that learned potentials proposed, and r²SCAN+rVV10, optB88-vdW and RPBE are single points on those structures. optB88-vdW is close kin to rev-vdW-DF2, so their agreement shows little. RPBE has no dispersion, so it binds large fragments too weakly, to the slab and to each other. A star marks what is adsorbed. Energies are electronic, with no zero-point energy unless they say so. PET-MAD ran with D3 dispersion. The slab is Rh120, with its lowest 60 atoms held, in a cell of 1.78 nm² by 27.5 Å, with a dipole correction. Its k-mesh is 2×2 shifted for structures and 2×2 shifted for energies, which are extrapolated from a Gaussian smearing of 0.2 eV. Each energy had a search for lower electronic states. rev-vdW-DF2's also tested for a magnet, and the other methods have spin only where it found one. In a bond or a structure the slab's atoms are marked (s) and the layer's (l), and z is from the slab's highest atom under the layer alone. Atoms count as bonded within 1.22 times the sum of their covalent radii plus 0.1 Å, and hollows of different stacking aren't told apart. Wavenumbers are with the slab held still, so by the reduced mass the stretch of a bond to one of its atoms is too low, by up to about half where that atom is much the lighter. The layer is held still too, so the stretch of a heavy atom's bond to one of its light atoms can be several times too low. The layer's copies are spectators, and whatever the equation names is added to them. Every structure has that same count, which stay whole on the slab but are arranged anew, and its energy is taken against the layer alone, as its own search arranged it, which needn't be the lowest way. What is added can squeeze the spectators into the rest of a small cell, which can cost more than on a wide face at this coverage. Only a metal atom that is added, bare or in a complex, may bond to spectators, and not if one of its ligands is their like. Any other bond to one counts as another species, and so as another step. Whether such a layer would form, or last at a process's temperature, isn't tested here. Each reactant and product is at its lowest found, in a cell of its own with the whole layer. But Rh(EtCp)(cod)* was sought by landing the free molecule, so a lower form may lie behind a barrier. A path may pass through such a form, and the values still count from the given one.", "the_layer_alone_in_rev-vdW-DF2": {"copies_by_their_bonds": {"H to 2 Rh": 10, "H to 3 Rh": 10}}, "search": "The learned potential PET-MAD began 18 scans and 40 guesses with the bonds half made, tried tops in 96 further arrangements of the spectators, and refined the lowest. A further search put DFT's top on the clean face among the spectators. DFT tried only the lowest few paths, and a lower one may exist. Moves between sites, of the spectators too, are taken to be faster than the step.", "known_errors": ["Against 15 barriers of small molecules on Ru, Rh, Ir and NiAl, derived from measurements (three are those of functionals that match molecular beams, one of them RPBE), the mean absolute error was 0.41 eV (46% of the mean size) in rev-vdW-DF2, 0.50 (55%) in r²SCAN+rVV10, 0.35 (39%) in optB88-vdW and 0.16 (18%) in RPBE. On average rev-vdW-DF2 put the 7 from the gas 0.56 eV (77%) too low, the 5 splittings on the surface 0.29 eV (31%) too low and the 3 recombinations 0.28 eV (22%) too high. In rev-vdW-DF2, 29 differences between them of over 0.2 eV (0.87 on average) were 58% off, and 86% had the right sign. So rev-vdW-DF2 missed our pass mark (0.2 eV and 25%, with differences under 50% off and 85% right in sign). RPBE met it. Trends between faces are barely tested. No measured case had a halogen, a precursor or a large ligand, or was on Mo or a silicide.", "In all 26 whole reactions that were checked against tabulated enthalpies (of metal halides, carbonyls and RuO₄), all four methods put the way from the gaseous precursor to the film too far uphill, by a mean 1.6 to 1.9 eV a molecule (47% to 57% of the mean size). Their spread doesn't show this error, and how it's shared among the steps is unknown.", "That check is of clean faces. Among spectators only two values were checked, water's binding among O on Ru and CO's barrier to burning among O on Rh (with 0.44 of a layer, against the measured 0.5), and the mean absolute error was 0.18 eV (20% of the mean size) in rev-vdW-DF2, 0.33 (37%) in r²SCAN+rVV10, 0.18 (21%) in optB88-vdW and 0.27 (30%) in RPBE. These are too few for a pass.", "A lower arrangement may exist. A fragment that is no step's reactant has seldom had such a start.", "Of 161 random states and tops on covered faces, a search twice as long from another seed found one lower by over 0.1 eV for 29 (18%), by 1.12 eV at most, and only a higher one for 25. It found one for 1 of the 2 that had none.", "In 14 random cases with no spin in the narrower cells, VASP's r²SCAN+rVV10 gave the saddles' heights over their two ends within 0.008 eV of this program's on average (1.0% of their mean size), and 0.04 eV at worst."], "outcome": "The top is a saddle that was converged on DFT's forces, with a negative curvature along its mode. DFT relaxations from its two sides gave the structures before and after it. Those could stop at 0.05 eV/Å, so either may be a shelf and no true minimum.", "top_above_the_reactants_eV": {"covered": {"rev-vdW-DF2": 0.97, "r²SCAN+rVV10": 0.95, "optB88-vdW": 1.18, "RPBE": 1.4, "range": "0.45 eV, 40% of their mean size (0.23 eV without RPBE)"}, "clean": {"rev-vdW-DF2": 0.49, "r²SCAN+rVV10": 0.53, "optB88-vdW": 0.55, "RPBE": 0.51}}, "top_above_the_free_molecule_eV": {"covered": {"rev-vdW-DF2": -1.36, "r²SCAN+rVV10": -2.07, "optB88-vdW": -1.09, "RPBE": 2.47, "range": "4.54 eV, 260% of their mean size (0.98 eV without RPBE)", "signs": "differ, but only by RPBE's"}, "clean": {"rev-vdW-DF2": -2.75, "r²SCAN+rVV10": -3.36, "optB88-vdW": -2.62, "RPBE": 0.81}}, "rise_of_the_top_from_the_clean_face_eV": {"rev-vdW-DF2": 1.4, "r²SCAN+rVV10": 1.3, "optB88-vdW": 1.53, "RPBE": 1.66, "range": "0.36 eV, 24% of their mean size (0.23 eV without RPBE)", "signs": "agree"}, "entrance": "PET-MAD pressed the molecule through the layer onto the slab and lifted it off in several ways, and DFT relaxed only the highest point of the lowest one or two, with the height of its centre held and springs that keep its bonds from stretching far, which can raise it. A point whose layer then moved by over 0.8 Å is passed over, so the easiest way in may be lower. It lay 3.1 Å from the slab, and at -0.50 eV against the free molecule in rev-vdW-DF2. So no clear barrier over the gas was seen, but the potential may hide one further in.", "rates": {"about": "By transition-state theory, at kT/h over the highest in free energy of the top and the two sides, with no tunnelling, diffusion or count of equivalent paths. Where two fragments meet, a constant is per site, and is to be multiplied by both coverages. The adsorbate's atoms vibrate harmonically on a rigid slab, with imaginary modes and those under 50 cm⁻¹ raised to that, which understates the entropy of what is loosely bound. They leave out the layer's own vibrations and the entropy of its arrangements. The products apart have no energy here, so no rise to them is counted.", "°C": [200, 300, 400], "forward": {"rev-vdW-DF2_zero_point_change_to_the_top_eV": -0.2, "rev-vdW-DF2_prefactor_over_the_top_at_300_°C_per_s": "3.1e+12", "log10_rate_constant_per_s": {"rev-vdW-DF2": [4.2, 5.7, 6.8], "r²SCAN+rVV10": [4.5, 5.9, 7.0], "optB88-vdW": [2.0, 3.9, 5.2], "RPBE": [-0.3, 2.0, 3.6], "range": [4.8, 3.9, 3.4], "range_without_RPBE": [2.5, 2.0, 1.8]}}, "from_the_gas": {"about": "Of an ideal gas that is trapped at every collision, and then either leaves or takes this step, on 15 sites a nm². It assumes a free way to where the path begins, which may be a ready hole in the layer, so the real chance may be orders of magnitude lower.", "collisions_per_site_and_s_at_10_Pa": [4600.0, 4200.0, 3900.0], "log10_chance_per_collision_if_the_way_in_is_free": {"rev-vdW-DF2": [0.0, 0.0, 0.0], "r²SCAN+rVV10": [0.0, 0.0, 0.0], "optB88-vdW": [0.0, 0.0, 0.0], "RPBE": [-31.1, -26.8, -23.7], "range": [31.1, 26.8, 23.7], "range_without_RPBE": [0.0, 0.0, 0.0]}}}, "in_rev-vdW-DF2": {"apart": {"Rh(EtCp)(cod)*": "Rh to 2 Rh; C to 1 Rh (×4); Rh to a spectator's H", "H*": "H to 2 Rh"}, "along_the_path": {"before": {"eV_against_the_top_on_the_structures_mesh": -0.55, "parting_C32–H33_Å": 1.13, "bonded": "Rh to 5 Rh; C to 1 Rh (×5)"}, "top": {"eV_against_the_top_on_the_structures_mesh": 0.0, "parting_C32–H33_Å": 1.56, "bonded": "Rh to 5 Rh; C to 1 Rh (×6); H to 1 Rh"}, "after": {"eV_against_the_top_on_the_structures_mesh": -0.86, "parting_C32–H33_Å": 2.77, "bonded": "Rh to 5 Rh; C to 1 Rh (×6); H to 2 Rh"}}, "at_the_top": {"bonds_to_the_slab_Å": {"Rh1–Rh(s)": [2.65, 2.71, 2.72, 2.79, 2.79], "C9–Rh(s)": [2.04], "C10–Rh(s)": [2.24], "C12–Rh(s)": [2.13], "C16–Rh(s)": [2.21], "C30–Rh(s)": [2.12], "C32–Rh(s)": [2.36], "H33–Rh(s)": [1.6]}, "own_bonds_Å": {"C2–C6": 1.54, "C6–C9": 1.52, "C9–C10": 1.49, "C10–C12": 1.48, "Rh1–C14": 2.16, "C12–C14": 1.51, "C9–C16": 1.48, "C14–C16": 1.49, "Rh1–C18": 2.22, "Rh1–C20": 2.21, "C18–C20": 1.41, "C20–C22": 1.5, "C22–C25": 1.54, "Rh1–C28": 2.2, "C25–C28": 1.55, "C28–C30": 1.49, "C30–C32": 1.49, "C18–C35": 1.52, "C32–C35": 1.53}, "bader_charge_e": -0.05, "bader_charges_e": {"Rh1": 0.29, "C2": 0.03, "C6": 0.05, "C9": -0.07, "C10": -0.1, "C12": -0.08, "C14": -0.08, "C16": -0.1, "C18": -0.09, "C20": -0.07, "C22": 0.05, "C25": 0.04, "C28": -0.08, "C30": -0.07, "C32": -0.07, "C35": 0.05}, "work_function_eV": {"the_layer_alone": 5.7, "with_it": 4.33}, "wavenumbers_cm-1": "916i 59 80 90 93 107 125 136 144 156 162 180 203 206 224 248 265 280 301 321 334 364 388 405 419 423 445 476 531 565 582 595 672 678 723 725 749 768 773 786 796 804 826 842 857 884 899 914 919 930 937 951 951 968 976 996 1014 1017 1032 1040 1083 1088 1111 1133 1151 1157 1170 1190 1201 1204 1215 1229 1246 1259 1265 1282 1288 1297 1299 1306 1315 1333 1351 1406 1413 1430 1441 1443 1446 1456 1992 2784 2844 2893 2904 2920 2932 2933 2937 2951 2952 2952 2952 2964 2973 2994 3003 3006 3011 3013 3025", "to_the_nearest_spectators_Å": ["H19–H(l) 2.21", "H11–H(l) 2.23", "C12–H(l) 2.41"], "structure_Å": "Rh1 0.00 0.00 0.97; C2 -1.53 4.67 3.91; H3 -2.02 5.27 4.69; H4 -0.56 5.13 3.68; H5 -1.34 3.67 4.33; C6 -2.42 4.60 2.66; H7 -2.60 5.62 2.28; H8 -3.40 4.17 2.92; C9 -1.77 3.76 1.56; C10 -0.48 4.21 0.97; H11 -0.20 5.25 1.18; C12 0.54 3.18 1.25; H13 1.41 3.52 1.85; C14 -0.18 1.98 1.82; H15 0.18 1.75 2.83; C16 -1.62 2.30 1.79; H17 -2.27 1.88 2.57; C18 1.23 -1.61 1.85; H19 2.02 -1.79 1.09; C20 1.43 -0.43 2.59; H21 2.32 0.17 2.36; C22 0.83 -0.28 3.96; H23 0.97 0.76 4.31; H24 1.40 -0.90 4.67; C25 -0.66 -0.66 3.96; H26 -0.81 -1.61 4.49; H27 -1.23 0.09 4.53; C28 -1.32 -0.78 2.55; H29 -2.21 -0.15 2.52; C30 -1.72 -2.13 2.08; H31 -2.76 -2.40 2.35; C32 -0.79 -3.28 2.23; H33 -0.75 -4.69 1.55; H34 -1.13 -3.93 3.06; C35 0.69 -2.91 2.43; H36 1.32 -3.72 2.04; H37 0.86 -2.89 3.52; Rh(s) -0.22 1.42 -1.43; Rh(s) 0.32 -1.19 -1.46; Rh(s) 2.16 0.52 -0.72; Rh(s) -2.32 1.09 0.08; Rh(s) -1.85 -1.65 0.03; Rh(s) -3.00 3.65 -0.06; Rh(s) -0.76 4.10 -1.24; Rh(s) 1.58 3.18 -0.61; Rh(s) -1.24 -4.20 0.11; H(l) 3.46 -3.34 0.45; H(l) -1.81 6.46 0.20; H(l) 2.40 1.85 0.47"}}, "notes": ["In RPBE the reactant lies above the free molecule at this structure, so barriers and rates from that state mean little there."], "doubts": ["Some of these results are doubtful; see the notes after them."], "notes_on_the_results": {"doubts": ["Rh(EtCp)(cod)* has a ring that lies on the surface, and holds its Rh by only one carbon, so it's well on the way to splitting.", "Rh(EtCp)(cod)* on the clean face has a ring that lies on the slab, and holds its Rh by only one carbon, so it's well on the way to splitting.", "In rev-vdW-DF2 1 of 5 starts of Rh(EtCp)(cod)* on the clean face didn't stay as they were. The lowest of those became Rh(cod)* + (EtCp)*, 1.08 eV below the given state, which may be short-lived."]}, "run_times": ["a search for a fragment's layers with the learned potential PET-MAD (162 atoms): 3,652 s on 16 vCPUs (AMD EPYC).", "anneals by molecular dynamics, and relaxations with a learned potential, and not DFT (140 atoms): 106 s on one shared H100.", "relaxations with a learned potential, and not DFT (140 atoms): 1 s on one shared H100.", "rev-vdW-DF2 relaxation of a slab in our DFT code, 4 runs (140 atoms): 114 to 231 s each on 16 vCPUs (AMD EPYC).", "rev-vdW-DF2 single point on a slab in our DFT code, with a search for lower electronic states, 4 runs (140 to 177 atoms): 77 to 1,601 s each on 16 vCPUs (AMD EPYC, Intel Xeon).", "a search for a fragment's poses with the learned potential PET-MAD (157 atoms): 3,440 s on 16 vCPUs (AMD EPYC).", "a search for a step's saddles with the learned potential PET-MAD, 3 runs (157 to 177 atoms): 744 to 2,698 s each on 16 vCPUs (AMD EPYC).", "a search for a fragment's poses among spectators with the learned potential PET-MAD (177 atoms): 1,913 s on 16 vCPUs (Intel Xeon).", "rev-vdW-DF2 search for a saddle and its ends in our DFT code, with the learned potential PET-MAD choosing the steps, 3 runs (177 atoms): 2,378 to 4,605 s each on 16 vCPUs (AMD EPYC, Intel Xeon).", "r²SCAN+rVV10 single point on a slab in our DFT code, with a search for lower electronic states, 2 runs (140 to 177 atoms): 224 to 324 s each on 16 vCPUs (AMD EPYC).", "optB88-vdW single point on a slab in our DFT code, with a search for lower electronic states, 2 runs (140 to 177 atoms): 86 to 221 s each on 16 vCPUs (AMD EPYC, Intel Xeon).", "RPBE single point on a slab in our DFT code, with a search for lower electronic states, 2 runs (140 to 177 atoms): 63 to 82 s each on 16 vCPUs (AMD EPYC).", "rev-vdW-DF2 force constants of an adsorbate by finite differences in our DFT code, 7 runs (177 atoms): 1,755 to 4,178 s each on 16 vCPUs (AMD EPYC, Intel Xeon)."]}